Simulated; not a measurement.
{"formula": "CoMnAlO4", "space_group": "P4_122", "property": "orbital make-up of the electronic states", "method": {"name": "r²SCAN+U (U = 2.3 eV on Co and 1.7 eV on Mn), with Löwdin's projections of the states", "program": "our DFT code", "known_error": "In our tests on eleven compounds of Cr to Ni, VASP's U, which acts on other orbitals than our DFT code's, gave the d states 1 to 9 points more of the valence edge, in one made the lowest empty state another band's, and moved the d states' centre up by up to 0.4 eV and the anion's p down by up to 0.6 in the five where those were compared, while another choice of orbitals often changes a share by 10 to 60% of itself."}, "notes": ["Our DFT code projects the states on free atoms' orbitals, made orthogonal by Löwdin's method, and our own script averages over energy, so counts and shares are approximate.", "A shell's centre is the mean energy of the middle 80% of its filled states, over all its element's atoms, and its marks are the means around their 10% and 90% points. Its count includes its share of the bonds, so a formally empty shell has one too.", "What a shell has below the lowest energy that is counted, as in the 2s bands of N, O and F, is left out, so its count can be short.", "Energies are from the valence-band top, and states are counted down to −12 eV. A shell may have gaps between its marks, so its centre is a mean and needn't be a level. Weight in a distant band can pull a mark far out, and the centre too.", "The U lowers the filled states of the shell that it acts on and raises the empty ones, so these figures depend on its size.", "The shares of the highest filled and the lowest empty state are means over any states that are degenerate with them. Those within 0.3 eV can differ, since a flatter band nearby can outweigh that state.", "The rest of the states lies in shells that aren't named, such as most elements' outer s, or in no orbital, as between the atoms. Most metals' empty p shells aren't projected on, so their neighbours' counts and shares take in part of that weight.", "The remaining notes are on the crystal's structure and ground state.", "In our tests on oxides, the gap in r²SCAN with a U missed measured ones by 0.5 eV on average, and was about as often too wide as too narrow.", "r²SCAN+U can choose the wrong magnetic order, or give one to a crystal that really has none."], "structure": {"cell": {"a": 5.792, "c": 8.208}, "sites": [["Co", "4a", 0, 0.2539, 0], ["Mn", "4c", 0.2453, 0.2453, 0.375], ["Al", "4b", 0.5, 0.2532, 0], ["O", "8d", 0.0365, 0.2535, 0.7654], ["O", "8d", 0.254, 0.4727, 0.9829]], "relaxed_in": "r²SCAN+U (U = 2.3 eV on Co and 1.7 eV on Mn)", "starting_structure": "a calculated one from the Open Quantum Materials Database"}, "values": {"filled_shells": {"Co 3d": {"electrons_per_atom": 7.2, "centre_eV": -2.64, "lower_mark_eV": -5.6, "upper_mark_eV": -1.3}, "Mn 3d": {"electrons_per_atom": 5.2, "centre_eV": -2.15, "lower_mark_eV": -5.1, "upper_mark_eV": -0.3}, "Al 3p": {"electrons_per_atom": 0.6, "centre_eV": -5.18, "lower_mark_eV": -6.4, "upper_mark_eV": -2.4}, "O 2p": {"electrons_per_atom": 5.1, "centre_eV": -4.03, "lower_mark_eV": -6.4, "upper_mark_eV": -1.5}}, "shares_within_0.3_eV_of_the_valence_band_top_percent": {"Mn 3d": 45, "O 2p": 43, "Co 3d": 8, "the rest": 3}, "shares_within_0.3_eV_of_the_conduction_band_bottom_percent": {"Co 3d": 67, "O 2p": 21, "Mn 3d": 3, "Al 3p": 2, "the rest": 7}, "shares_of_the_highest_filled_state_percent": {"O 2p": 50, "Mn 3d": 44, "Co 3d": 3, "the rest": 3}, "shares_of_the_lowest_empty_state_percent": {"Co 3d": 66, "O 2p": 18, "Al 3p": 3, "Mn 3d": 3, "the rest": 10}}, "ground_state": {"method": "r²SCAN+U", "program": "our DFT code", "energy_above_hull_meV_per_atom": 68, "magnetic_order": "antiferromagnetic"}, "run_times": {"this_property": ["Our DFT code, r²SCAN+U single point with density of states (56 atoms, 45 k-points, 350-point k-mesh for the density of states, spin-polarised): 18 min on 16 vCPUs (AMD EPYC)."]}}